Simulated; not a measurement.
{"molecule": "c-C4HF7", "what": "The cross section and rate for the ionisation of heptafluorocyclobutane by electrons, with its polarisability, in the gas", "formula": "C4HF7", "smiles": "FC1(F)C(F)C(F)(F)C1(F)F", "about": "Each species is calculated as one molecule in vacuum, in its lowest form found. Molecules are chosen to fill series, and some have never been made.", "series": ["The ions of fluorocyclobutanes, in the gas"], "method": {"structure": "The lowest form found of the neutral, a singlet, from starts that the learned potential OrbMol-v2 proposed. It was relaxed in ωB97X-D3(BJ), in PySCF.", "cross_section": "The binary-encounter-Bethe (BEB) model of Kim and Rudd (Phys. Rev. A 50, 3954), a formula with no fitted constant, on the binding and kinetic energies of Hartree–Fock orbitals from PySCF 2.15.1. Those are in def2-TZVP. The level with the largest share (99%) of the orbital that ωB97X-D3(BJ)'s ion lacks is moved to ωB97M-V's vertical ionisation energy, as is any that lies above that, and the others keep Hartree–Fock's energies, which are often too deep. The rates depend strongly on those levels, so they're rougher than the peak. It's the total over all the ions that a collision gives, but leaves out excitation followed by autoionisation. Orbitals of like energies are listed together.", "on_G₀W₀'s_levels": "The same sum, on ωB97X-D3(BJ)'s orbitals in that basis, with their binding energies from PySCF's G₀W₀ (density-fitted, by analytic continuation), and with no level moved. Each estimates a band of the photoelectron spectrum, without spin–orbit coupling, though beyond about 20 eV a real band often breaks up into satellites. Levels that DFT puts deeper than 40 eV only keep DFT's energies, and are marked so. A level's make-up is Löwdin's, in the free atoms' orbitals.", "dipole_and_polarisability": "ωB97M-V without its VV10 term, in PySCF, with all electrons in x2c-TZVPPall and diffuse functions. The polarisability is the electronic part alone, from the dipole in small static fields."}, "checks_against_measurements": ["On 13 measured peak cross sections of main-group molecules (etchants, CO2 and halides of Si, Ga, Ge and Sn), BEB on Hartree–Fock's levels is off by a mean of 1.54 Å² (20.6%), and it misses the limits that were set beforehand (20% in values, 50% in their differences, and 85% of those with the right sign). Its mean signed error is -9.8%, and its largest is 3.71 Å². Its differences between related molecules are 38% off, and 10 of the 11 that are clearly not zero have the right sign. On those 13, BEB on G₀W₀'s levels is off by 22.7%, and misses the limits too. On 7 more (alcohols, oxides of nitrogen and C2H2), which are too few to judge, the two are off by 12.5% and 20.6%, or 16.1% and 19.5% with a rough value for SiMe4.", "The rates, and the cross sections away from the peak, aren't checked.", "On 240 measured photoelectron bands up to 20 eV, of 50 small closed-shell molecules with no metal (matched in order), G₀W₀ is off by a mean of 0.24 eV (1.6%) and at most 1.0 eV, which passes the limit of 3% that was set beforehand. On 58 measured first bands of closed shells, many with heavy atoms, G₀W₀ is off by a mean of 0.15 eV (1.3%) and at most 0.5 eV, which passes the limit of 3% that was set beforehand. Radicals' aren't checked.", "On 16 measured polarisabilities (of hydrides, halides, three metallocenes and OsO4), ωB97M-V is off by a mean of 0.31 Å³ (3.6%), which passes the limit of 6% that was set beforehand, as do its trends. Its mean signed error is -2.2%, and its largest is 0.93 Å³. Its differences between related molecules are 11% off, and 23 of the 23 that are clearly not zero have the right sign."], "doubts": ["Some of these results are doubtful; see the notes after them."], "vertical_ionisation_energy_eV": {"ωB97M-V": 11.96, "PBE0-D3(BJ)": 11.7, "r²SCAN-D4": 11.17, "B2GP-PLYP-D3(BJ)": 12.01}, "Hartree–Fock_orbitals_[binding_eV,kinetic_eV,electrons]": [[13.8, 68.2, 2, "moved to the ionisation energy"], [15.0, 66.1, 2], [15.8, 76.2, 2], [17.9, 74.2, 2], [18.5, 92.8, 6], [19.1, 89.4, 4], [19.6, 84.8, 6], [20.1, 84.6, 4], [20.5, 73.5, 2], [21.7, 77.0, 4], [22.1, 70.3, 4], [23.0, 72.1, 2], [23.2, 59.0, 2], [23.6, 68.1, 2], [24.5, 76.9, 2], [26.9, 71.0, 2], [27.2, 62.9, 2], [33.0, 50.9, 2], [45.1, 104.1, 8], [46.8, 94.9, 6], [311.5, 436.2, 8], [717.3, 1013.4, 14]], "BEB_cross_section_Å²": {"12 eV": 0.00194, "15 eV": 0.165, "20 eV": 0.834, "30 eV": 4.09, "50 eV": 8.53, "70 eV": 10.6, "100 eV": 11.8, "200 eV": 11.1, "500 eV": 7.51, "1000 eV": 4.82}, "its_peak": {"eV": 122, "Å²": 11.9}, "BEB_rate_coefficient_for_Maxwellian_electrons_m³_per_s": {"kT = 2 eV": {"value": 2.8e-17, "with_the_methods'_highest_and_lowest_ionisation_energies": [2.8e-17, 4.1e-17]}, "kT = 3 eV": {"value": 3.9e-16, "with_the_methods'_highest_and_lowest_ionisation_energies": [3.8e-16, 4.7e-16]}, "kT = 5 eV": {"value": 4.4e-15, "with_the_methods'_highest_and_lowest_ionisation_energies": [4.4e-15, 4.9e-15]}, "kT = 10 eV": {"value": 4e-14, "with_the_methods'_highest_and_lowest_ionisation_energies": [4e-14, 4.2e-14]}}, "on_G₀W₀'s_levels": {"G₀W₀_levels_[binding_eV,kinetic_eV,electrons,make-up]": [[12.4, 75.2, 2, "55% F 2p, 38% C 2p"], [13.5, 73.3, 2, "53% F 2p, 31% C 2p"], [14.2, 82.4, 2, "65% F 2p, 24% C 2p"], [15.9, 91.1, 6, "94% F 2p"], [16.4, 91.9, 4, "98% F 2p"], [16.9, 87.1, 4, "96% F 2p"], [17.2, 84.7, 4, "96% F 2p"], [17.5, 84.2, 4, "94% F 2p"], [18.6, 69.2, 2, "64% F 2p, 23% C 2p"], [19.4, 71.4, 4, "69% F 2p, 26% C 2p"], [20.0, 74.7, 4, "71% F 2p"], [20.7, 53.4, 2, "50% C 2p, 47% F 2p"], [21.2, 71.5, 4, "64% F 2p, 21% C 2p"], [22.1, 79.6, 2, "64% F 2p"], [23.9, 74.0, 2, "42% F 2p, 24% C 2s"], [24.1, 64.9, 2, "30% F 2p, 29% C 2s"], [28.8, 52.4, 2, "40% C 2p, 36% C 2s"], [38.8, 104.3, 8, "80% F 2s"], [40.5, 93.5, 6, "71% F 2s"], [285.0, 435.7, 8, "99% C 1s", "DFT's"], [675.3, 1012.8, 14, "100% F 1s", "DFT's"]], "BEB_cross_section_Å²": {"15 eV": 0.204, "20 eV": 1.59, "30 eV": 5.81, "50 eV": 10.8, "70 eV": 13.1, "100 eV": 14.1, "200 eV": 13.1, "500 eV": 8.69, "1000 eV": 5.55}, "its_peak": {"eV": 114, "Å²": 14.2}, "BEB_rate_coefficient_for_Maxwellian_electrons_m³_per_s": {"kT = 2 eV": 3.9e-17, "kT = 3 eV": 5.9e-16, "kT = 5 eV": 6.7e-15, "kT = 10 eV": 5.5e-14}, "agreement": "Its first level, at 12.39 eV, is 4% above ωB97M-V's vertical ionisation energy. Its peak is 19% above that on Hartree–Fock's levels, and its rate at kT = 3 eV is 53% above theirs."}, "in_ωB97M-V": {"dipole_moment_D": 1.44, "mean_polarisability_Å³": 7.75}, "atoms_in_ωB97X-D3(BJ)_Å": "F 0.000 0.000 0.000; C -0.320 0.972 0.867; F -0.633 0.429 2.051; C -1.340 1.983 0.284; F -2.099 1.555 -0.750; C -0.164 2.932 -0.062; F 0.226 2.830 -1.341; F -0.331 4.224 0.253; C 0.759 2.105 0.894; F 0.860 2.672 2.107; F 1.968 1.791 0.435; H -1.959 2.409 1.079", "notes_on_the_results": {"doubts": ["ωB97M-V probably spreads the hole over the fluorines too widely. For 112 smaller fluorides where r²SCAN is similarly low, its vertical ionisation energy was a median 0.31 eV (2%) below CCSD(T)'s, and mostly 0.1 to 0.5 eV."]}, "run_times": ["ωB97X-D3(BJ) relaxations of a neutral species, with its vibrations, and its single points in four functionals and with spin–orbit coupling, and its ions at that structure, its Hartree–Fock orbitals and its dipole in small fields, in PySCF (12 atoms): 907 s on 8 vCPUs (AMD EPYC).", "ωB97X-D3(BJ) single points of a neutral and its cation, with the neutral's Hartree–Fock orbitals and G0W0 levels, in PySCF (12 atoms): 102 s on 8 vCPUs (Intel Xeon)."]}